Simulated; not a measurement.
{"conductor": "TiN (rock salt)", "boundary": "Σ11 (113)[1-10] symmetric tilt boundary", "disorientation_deg": 50.5, "series": ["The resistance of grain boundaries in TiN (rock salt): symmetric tilt about [1-10]", "The resistance of grain boundaries in TiN (rock salt): symmetric tilt about [11-2]", "The resistance of grain boundaries in TiN (rock salt): the misorientation of the (113) twin, on other planes through [1-10]", "The resistance of the Σ11 (113)[1-10] symmetric tilt boundary in cubic conductors"], "method": "Landauer transmission at zero bias between two semi-infinite perfect crystals, from plane-wave PAW DFT in our DFT code, in r²SCAN, PBEsol and LAK (the meta-GGA of Lebeda, Aschebrock and Kümmel), all on one structure. The junction's potential comes from a slab of 78 atoms, with about 15 Å or more of each crystal, k-points that span 57 Å or more, Fermi–Dirac occupations at 300 K and no search for lower electronic states. Each crystal's potential comes from a bulk run of its own. The plane waves fade out smoothly around 510 eV in r²SCAN, 480 eV in PBEsol and 570 eV in LAK. The conductance per area, G, is averaged over the electrons' energies at 300 K, with the atoms at rest, and is summed over 712 inequivalent k-points in r²SCAN, which the program refined. With G₁ and G₂ the perfect crystals' ballistic conductances, the specific resistance is 1/G − (1/G₁ + 1/G₂)/2, a formula that takes the arriving electrons' directions to be randomised. 1 fΩ m² is 10⁻¹⁵ Ω m². In r²SCAN, PBEsol and LAK we left out the program's second self-consistent run, at 300 K and on refined k-points.", "structure_found_by": "The clean boundary is flat, ordered and at 0 K. 621 trials on interatomic potentials, ranked by the learned potential PET-MAD, proposed its forms, at the crystal's own composition. r²SCAN relaxed the best in a periodic bicrystal, whose boundaries are about 14 Å apart, and this is the lowest that ended soundly, or the simplest that ties with it. It was then set between two perfect crystals at r²SCAN's lattice, which were held at the offset of that bicrystal's grains, and r²SCAN relaxed the 20 Å between them again, in a slab with about 7 Å or more of each.", "tests": "On 15 ordered grain boundaries in 11 conductors, 25 Å of each crystal in the slab changed the resistance by at most 0.5%. Relaxing a region about 10 Å thicker around each of those boundaries changed its resistance by at most 2%. As a second code, SIESTA with TBtrans repeated 200 of our smaller ordered boundaries in PBEsol, on the same structures and by the same formula. Of those, 95 had a guest, and 183 were drawn at random. It gave no result on 2 more. Our DFT code's whole resistance differed from SIESTA's by a median 1.3%, and by at most 20%.", "lab_check": "We found no usable measurement of the resistance of a boundary or fault in such a compound. On elemental metals' clean boundaries this method missed its lab check, as in earlier studies, since real polycrystals resisted up to several times as much.", "doubts": ["Some of these results are doubtful; see the notes after them."], "results": {"r²SCAN": {"specific_resistance_fOhm_m2": 2.25, "conductance_per_fOhm_m2": 0.3272, "perfect_crystal's_ballistic_conductance_per_fOhm_m2": 1.24, "percent_of_channels_reflected": 73.6, "program's_estimate_of_the_k_sum's_error_in_the_conductance_percent": 0.7}, "PBEsol": {"specific_resistance_fOhm_m2": 2.16, "conductance_per_fOhm_m2": 0.3365, "perfect_crystal's_ballistic_conductance_per_fOhm_m2": 1.23, "percent_of_channels_reflected": 72.7, "program's_estimate_of_the_k_sum's_error_in_the_conductance_percent": 0.7}, "LAK": {"specific_resistance_fOhm_m2": 2.3, "conductance_per_fOhm_m2": 0.3221, "perfect_crystal's_ballistic_conductance_per_fOhm_m2": 1.24, "percent_of_channels_reflected": 74.0, "program's_estimate_of_the_k_sum's_error_in_the_conductance_percent": 0.6}}, "range_across_methods_as_percent_of_their_mean": 6.0, "resistivity_that_one_such_boundary_across_a_line_every_10_nm_would_add_uOhm_cm": {"r²SCAN": 22.5, "PBEsol": 21.6, "LAK": 23.0}, "copper_calculated_likewise": {"boundary": "Σ5 (210)[001] symmetric tilt boundary", "specific_resistance_fOhm_m2": {"r²SCAN": 0.142, "PBEsol": 0.14, "LAK": 0.146}, "this_boundary's_over_that": {"r²SCAN": 16, "PBEsol": 15, "LAK": 16}}, "the_boundary": {"about": "In r²SCAN, for the clean boundary in the periodic bicrystal. A bond joins unlike atoms within 2.64 Å. An atom is disturbed if its neighbours lie, as a root mean square, over a tenth of the shortest bond from their places in either grain.", "lattice_constants_A": [4.232, 4.232, 4.232], "energy_J_m2": 2.696, "excess_volume_A3_per_A2": 1.03, "repeat's_area_A2": 14.9, "the_boundary's_plane_is": "no mirror or glide plane", "disturbed_atoms_per_nm2": 53.9, "net_bonds_missing_per_nm2": 26.9, "shortest_distances_A": {"bicrystal": {"N–N": 2.84, "N–Ti": 1.88, "Ti–Ti": 2.81}, "bulk": {"N–N": 2.99, "N–Ti": 2.12, "Ti–Ti": 2.99}}}, "its_electrons": {"method": "r²SCAN", "percent_reflected_at_0.15_eV_below_the_Fermi_level_at_it_and_0.15_eV_above": [77, 74, 71], "least_and_most_Bader_charge_e": {"between_the_crystals": {"Ti": [1.64, 1.91], "N": [-1.92, -1.63]}, "in_the_lower_crystal": {"Ti": 1.83, "N": -1.83}}}, "structure": {"repeat_in_the_plane_A": [[2.9926, 0.0, 0.0], [1.4963, 4.9627, 0.0]], "lower_crystal": {"fills_the_heights_below_A": 3.6, "vectors_A": [[-2.9926, 0.0, 0.0], [1.4963, -4.9627, 0.0], [1.4963, -2.2558, 1.276]], "atoms_A": [["Ti", 2.244, -1.229, 3.919], ["N", 2.244, 0.575, 7.109]]}, "atoms_between_A": [["Ti", 3.741, 3.733, 3.923], ["N", 0.748, 0.125, 4.555], ["Ti", 2.244, 1.475, 5.197], ["N", 3.741, 2.829, 5.839], ["Ti", 2.244, 4.189, 6.461], ["N", 2.244, 0.569, 7.115], ["Ti", 0.748, 1.93, 7.744], ["N", 2.244, 3.285, 8.375], ["Ti", 3.741, 4.617, 9.038], ["N", 0.748, 1.026, 9.678], ["Ti", 2.244, 2.436, 10.29], ["N", 3.741, 3.752, 10.958], ["Ti", 0.748, 0.183, 11.517], ["N", 2.244, 1.446, 12.268], ["Ti", 3.741, 2.708, 12.768], ["N", 3.741, 2.91, 14.638], ["Ti", 2.244, 1.669, 15.303], ["N", 0.748, 0.331, 15.823], ["Ti", 3.741, 3.976, 16.358], ["N", 2.244, 2.573, 17.065], ["Ti", 0.748, 1.213, 17.761], ["N", 3.741, 4.831, 18.354], ["Ti", 2.244, 3.474, 18.963], ["N", 0.748, 2.139, 19.646], ["Ti", 2.244, 0.79, 20.273], ["N", 2.244, 4.384, 20.894], ["Ti", 3.741, 3.034, 21.555], ["N", 2.244, 1.679, 22.18], ["Ti", 0.748, 0.33, 22.821], ["N", 3.741, 3.937, 23.461]], "upper_crystal": {"fills_the_heights_above_A": 23.77, "vectors_A": [[2.9926, 0.0, 0.0], [-1.4963, 4.9627, 0.0], [-1.4963, 2.2558, 1.276]], "atoms_A": [["Ti", 2.244, 6.192, 17.708], ["N", 2.244, 4.387, 20.899]]}}, "notes_on_the_results": {"doubts": ["In the transmission's longer slab r²SCAN leaves a force of 0.10 eV/Å on a relaxed atom."]}, "run_times": ["r²SCAN relaxation between two leads, in our DFT code (52 atoms): 113 s on 32 vCPUs (Intel Xeon).", "r²SCAN transmission in our DFT code (78 atoms): 634 s on 32 vCPUs (AMD EPYC 9755).", "PBEsol transmission in our DFT code (78 atoms): 751 s on 32 vCPUs (AMD EPYC).", "LAK transmission in our DFT code (78 atoms): 474 s on 32 vCPUs (AMD EPYC)."]}